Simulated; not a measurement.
{"formula": "Na2SnO3", "space_group": "C2/c", "property": "quasiparticle band gap", "method": {"name": "G₀W₀ from r²SCAN, without phonons or spin–orbit coupling, but for the values that name the coupling", "program": "dft", "known_error": "In our tests on 25 oxides such as SnO₂, CaO and LaAlO₃, G₀W₀ from r²SCAN missed 12 measured band gaps by 0.4 eV on average, either way, and lay 0.3 above 13 edges of absorption."}, "notes": ["For the gap with spin–orbit coupling, each band edge is moved as the coupling moves it in r²SCAN.", "Excitons absorb light below this gap: by some tens of meV in a covalent semiconductor, by up to several tenths of an eV in an oxide, and by 1 to 4 eV where molecular ions or separate groups, such as NO₂⁻ or VO₄³⁻, hold them.", "The DFT code gives the quasiparticle levels, and our own scripts extrapolate them in plane waves and k-points and interpolate them onto a denser mesh of k-points.", "Coordinates of k are in the reciprocal axes of the conventional cell."], "caution": "Some of these results are doubtful; see the notes after them.", "structure": {"cell": {"a": 5.53, "b": 9.587, "c": 11.031, "beta": 99.8}, "sites": [["Na", "4c", 0.25, 0.25, 0], ["Na", "4e", 0, 0.5853, 0.25], ["Na", "8f", 0.2369, 0.4212, 0.4998], ["Sn", "4e", 0, 0.2511, 0.25], ["Sn", "4e", 0, 0.9184, 0.25], ["O", "8f", 0.0954, 0.0847, 0.1438], ["O", "8f", 0.1472, 0.4009, 0.1431], ["O", "8f", 0.1488, 0.2304, 0.6444]], "relaxed_in": "r²SCAN", "starting_structure": "a calculated one from the Materials Cloud three-dimensional crystals database, as copied in the data set Massive Atomic Diversity"}, "values": {"band_gap_eV": 5.28, "gap_type": "indirect, but nearly direct", "valence_top_at": "near k = (0.33, 0, −0.5)", "conduction_bottom_at": "Γ", "least_direct_gap_eV": 5.35, "least_direct_gap_at": "Γ", "numerical_error_eV": 0.08, "quasiparticle_weight_at_valence_top": 0.77, "quasiparticle_weight_at_conduction_bottom": 0.84, "gap_between_the_same_states_in_r²SCAN_eV": 3.45, "gap_between_the_same_states_with_bare_exchange_eV": 12.2, "band_gap_with_spin_orbit_eV": 5.28, "least_direct_gap_with_spin_orbit_eV": 5.35}, "measured": ["Measured: band gap 4.2 eV (powder, diffuse reflectance at room temperature)."], "ground_state": {"method": "r²SCAN", "program": "dft", "energy_above_hull_meV_per_atom": 0, "band_gap_eV": 3.42, "band_gap_with_spin_orbit_eV": 3.43, "magnetic_order": "none"}, "notes_on_the_results": {"notes": ["In r²SCAN the valence-band top is at the zone-boundary point k = (0, 1, 0), where G₀W₀'s band is too near its own top to tell which is higher.", "On 24 k-points, with the screening and the empty bands cut off at 100 eV, G₀W₀'s gap is an unconverged 4.89 eV. Extrapolating the mesh, from 12 and 24 points, changes that by −0.04 eV. Extrapolating the basis, by runs with harder PAW files and cutoffs of up to 260 eV on a coarser mesh, and by a remainder that is fitted to higher cutoffs in small cells, changes it by +0.42 eV. The numerical error is about ±0.08 eV, mostly from the basis.", "Spin–orbit coupling changes r²SCAN's gap by under 0.02 eV."]}, "run_times": {"this_property": ["G₀W₀@r²SCAN quasiparticle energies with their ground state, 3 runs (24 atoms): from 26 s (12 k-points, 754 bands, 100 eV screening cutoff) to 45 s (24 k-points, 754 bands, 100 eV screening cutoff) on 16 vCPUs (Intel Xeon), summing to 98 s.", "G₀W₀@r²SCAN quasiparticle energies with their ground state, 2 runs (24 atoms, 4 k-points): 27 s (754 bands, 100 eV screening cutoff) and 86 s (820 bands, 105 eV screening cutoff) on 4 vCPUs (Intel Xeon).", "G₀W₀@r²SCAN quasiparticle energies with their ground state (24 atoms, 4 k-points, 2,859 bands, 260 eV screening cutoff): 28 s on 60 vCPUs (AMD EPYC).", "r²SCAN single point with band energies (24 atoms, 32 k-points, bands at 9 k-points): 12 s on 4 vCPUs (Intel Xeon).", "r²SCAN+SOC single point with band energies (24 atoms, 32 k-points, with a search for the band edges over many further k-points): 12 s on 16 vCPUs (AMD EPYC).", "Together these used 66 vCPU-minutes."]}}